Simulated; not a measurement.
{"material": "amorphous SiO₂/largely crystalline HfO₂ with an oxide layer of 50% Dy and 50% Ta", "family": "dipole layers between amorphous silica and largely crystalline hafnia", "design": {"dopant": "Ta", "codopant": "Dy", "share": 50}, "added_cations_1e14_per_cm2": {"Dy": 3.63, "Ta": 3.63}, "method": "Learned potentials made this structure. NEP89 quenched the two films, and PET-MAD relaxed them, and then, with every mass set to 25 u, melted the middle of the stack at 5000 K, held it at 3200 K for 4.5 ps, cooled it to 1400 K in 9 ps and then to 100 K, and relaxed it. r²SCAN in our DFT code at 500 eV (PAW, Γ point, dipole correction) then relaxed it for up to 12 steps, towards 0.12 eV/Å. Atoms tagged 0 stayed where the potentials put them, and those tagged 2 moved as one body. The undoped stacks' and crystalline oxides' values were calculated beforehand in our DFT code, with the same PAW files. A threshold shift is the vacuum step of a blank, which is the same stack with a layer of HfO₂, less this stack's. The learned potential is poor for open 4f shells, so it melted Y in place of Dy, and only the DFT relaxation tells the two apart. There Dy is trivalent, with its 4f electrons held in the core, so their levels are left out of the gap.", "check_against_measurements": "This method missed its check: for six elements, differences between mean shifts were 0.32 V off, where 0.25 was allowed and predicting no change gives 0.44. That supports a large change's direction, and not its size. The other quantities are unchecked. Measured with Dy alone, in other stacks: about −0.25 V from a 1 nm cap, of which an unknown share reached the interface (Van Elshocht et al., Journal of Vacuum Science and Technology B 27, 209, 2009).", "limits": "There is no silicon channel, gate metal or fixed charge, and the layer was put at the interface by hand. The potentials have no explicit long-range electrostatics. PET-MAD's energies favour large dipoles more than r²SCAN's do, so it probably exaggerates differences between layers. The slab's free faces can set its gap. The melt's height is fixed by an assumed volume for each oxide, which the added thickness mostly repeats.", "note": "This is one small glass. Its step scatters from glass to glass by 0.6 to 1.2 V, depending on the layer, so only the mean of many is a prediction. A state's shares are as our DFT code divides it among the atoms, and another division would give other shares.", "caution": "Some of these results are doubtful; see the notes after them.", "zero_of_the_shifts": "The blank only adds HfO₂ to HfO₂, which should shift nothing, yet its vacuum step lies 0.26 ± 0.05 V from that of the stack with no layer, for an unknown cause. So the zero of these shifts is unsure by about that much, and those from the blank were mostly more negative than the measured ones. This layer's mean shift is negative from the blank and positive from the stack with no layer, so the calculation doesn't show which way it moves a threshold.", "threshold_shift_of_all_cells_V": {"mean": -0.116, "standard_error": 0.074, "cells": 128, "mean_from_the_stack_with_no_layer": 0.149}, "r2SCAN": {"vacuum_step_hafnia_less_silica_eV": 0.209, "slab_gap_eV": 3.604, "highest_filled_state_shares": {"Si": 0.0, "O": 0.94, "Hf": 0.06, "Ta": 0.0, "Dy": 0.0}, "lowest_empty_state_shares": {"Si": 0.0, "O": 0.35, "Hf": 0.11, "Ta": 0.53, "Dy": 0.01}, "threshold_shift_V": -0.605, "largest_force_left_eV_per_angstrom": 0.071, "dopants": {"Dy": {"effective_coordination_number": 5.18, "oxygen_bond_angstrom": 2.273, "share_of_its_oxygens_on_Si": 0.46, "share_of_its_oxygens_on_Hf": 0.46}, "Ta": {"effective_coordination_number": 5.06, "oxygen_bond_angstrom": 1.949, "share_of_its_oxygens_on_Si": 0.21, "share_of_its_oxygens_on_Hf": 0.53}}, "Si_O_Si_bridges": 43, "oxygens_on_one_Si": 10, "O_O_bonds": 0}, "structure_from_the_learned_potentials": {"cell_angstrom": [10.5, 10.5, 30.0], "elements": "Si O O Si Si Si Si O O Si Si O Si O O O O O O Si O O Si O O O O Si O Si O Si O O O O O O Si O O O Si O Si O Si Si O Si O Si Si O O Si O O O O O O O Si O Si O O O O O O O O O O Hf O O O O O O Hf Hf O Hf Hf Hf Hf O Hf O O Hf Hf Hf O O O O O O Hf Hf O O O O O O O Hf O O Hf O O O O O Hf O Hf O O O O O O O Hf O Hf O Hf Hf O O O Hf O Hf Hf O Ta Ta O Ta O O Dy Dy O Ta O O O O O O Dy O O O O O Dy", "tags": "111001111100101010001101100110101000101010111000011100101001101101110101111211211211111112111211211121221121112122111221211122121221121121112211111111111111111111111111", "positions_angstrom": [[8.731, 10.091, 13.592], [4.233, 3.929, 10.79], [2.06, 8.753, 10.52], [3.596, 3.694, 6.406], [5.059, 10.08, 8.226], [7.819, 4.712, 11.78], [2.279, 7.332, 11.232], [9.428, 10.027, 12.136], [0.116, 7.307, 14.946], [1.337, 6.708, 14.014], [6.963, 6.134, 7.993], [6.933, 4.547, 8.284], [8.94, 9.968, 10.594], [4.485, 0.013, 5.016], [4.199, 4.068, 13.52], [4.47, 0.942, 7.53], [0.25, 2.775, 13.851], [0.477, 1.61, 7.673], [4.698, 9.013, 7.078], [1.615, 8.083, 6.865], [2.485, 2.444, 15.066], [10.17, 5.715, 9.157], [4.222, 6.594, 6.359], [0.459, 4.247, 11.404], [7.878, 3.662, 10.553], [10.227, 4.294, 7.015], [6.672, 10.283, 8.393], [6.033, 9.762, 10.992], [5.157, 10.426, 12.203], [5.058, 1.201, 6.013], [8.864, 4.286, 12.931], [3.952, 9.093, 5.614], [9.954, 0.136, 9.534], [4.401, 7.62, 5.078], [2.312, 8.982, 5.656], [0.42, 6.954, 6.793], [2.783, 6.809, 14.665], [8.428, 6.353, 7.291], [4.19, 2.977, 9.41], [5.656, 6.439, 7.101], [1.192, 7.224, 12.501], [4.059, 3.789, 7.954], [5.809, 1.019, 13.31], [3.223, 1.753, 9.767], [7.15, 3.223, 9.162], [4.502, 2.638, 5.562], [7.608, 0.792, 7.494], [0.862, 3.185, 7.49], [8.03, 2.126, 8.365], [7.638, 7.441, 10.586], [7.408, 0.098, 10.732], [0.875, 4.936, 9.963], [9.959, 5.845, 7.532], [2.048, 3.235, 6.39], [8.828, 8.421, 10.138], [10.395, 0.1, 7.927], [6.785, 6.994, 9.314], [1.39, 3.783, 8.917], [3.802, 5.15, 5.758], [4.814, 9.746, 9.822], [7.399, 0.642, 13.632], [8.996, 0.065, 7.065], [0.85, 5.086, 13.994], [5.037, 3.736, 12.188], [0.916, 9.347, 7.666], [10.484, 4.068, 12.953], [5.754, 2.471, 9.418], [6.533, 8.294, 11.424], [6.688, 1.162, 6.178], [1.977, 6.055, 10.252], [2.917, 7.122, 7.274], [8.249, 6.218, 11.399], [3.985, 10.345, 21.135], [1.321, 3.781, 20.526], [8.952, 7.833, 21.018], [6.76, 0.316, 24.984], [7.934, 1.854, 19.318], [7.999, 0.033, 20.231], [8.69, 6.093, 23.344], [7.899, 5.409, 18.238], [2.094, 0.204, 18.107], [9.954, 4.052, 22.603], [6.578, 2.976, 20.26], [7.243, 6.614, 19.704], [4.5, 3.194, 15.528], [1.461, 3.311, 17.966], [2.412, 9.778, 19.879], [4.937, 2.701, 18.893], [0.304, 2.448, 21.629], [5.288, 5.893, 23.854], [9.857, 2.2, 19.799], [5.58, 2.463, 22.132], [6.151, 8.178, 21.15], [3.601, 9.484, 23.812], [4.019, 7.063, 20.179], [10.371, 5.961, 21.969], [7.627, 7.671, 22.638], [4.065, 2.584, 20.715], [6.257, 4.878, 12.27], [5.669, 8.266, 14.037], [6.672, 4.894, 24.828], [3.094, 4.58, 16.28], [0.392, 7.594, 23.108], [5.52, 9.935, 23.794], [1.184, 3.778, 15.882], [7.204, 8.51, 18.846], [7.434, 2.759, 22.894], [4.262, 6.703, 22.086], [4.232, 9.065, 19.056], [2.367, 8.035, 20.92], [2.012, 2.556, 22.729], [7.679, 6.798, 16.079], [2.764, 0.628, 22.556], [6.086, 7.963, 23.964], [0.573, 5.496, 17.047], [1.486, 5.171, 18.96], [3.389, 5.08, 19.966], [6.406, 0.348, 22.177], [4.646, 4.18, 22.831], [9.718, 7.89, 17.636], [3.534, 6.624, 24.356], [2.933, 4.189, 21.74], [9.803, 0.317, 14.57], [4.307, 6.138, 17.12], [8.569, 9.35, 23.255], [9.913, 0.884, 22.699], [2.76, 6.715, 18.287], [8.925, 2.48, 24.933], [7.002, 5.879, 21.516], [1.861, 5.719, 22.322], [4.481, 1.37, 23.38], [9.062, 9.248, 18.988], [4.2, 1.923, 17.159], [8.202, 1.008, 23.815], [0.024, 5.979, 19.981], [10.207, 9.359, 22.075], [8.326, 4.135, 24.029], [9.21, 0.465, 17.886], [1.65, 0.958, 20.782], [6.668, 10.155, 16.214], [2.484, 7.751, 23.112], [1.479, 9.683, 22.86], [5.922, 9.865, 20.181], [0.594, 1.522, 18.226], [8.239, 8.77, 14.328], [9.646, 6.562, 16.362], [6.66, 8.4, 15.54], [5.385, 4.219, 17.642], [1.262, 0.981, 14.506], [2.261, 10.252, 15.428], [5.44, 6.46, 18.855], [4.632, 6.432, 13.57], [2.889, 0.096, 11.06], [8.99, 4.686, 15.808], [7.218, 4.601, 16.571], [7.856, 2.843, 17.585], [1.794, 0.641, 12.8], [0.246, 9.52, 20.053], [5.598, 5.386, 15.548], [5.808, 2.329, 12.355], [3.752, 7.147, 11.822], [8.171, 1.387, 15.951], [4.967, 7.978, 16.526], [6.641, 3.044, 15.451], [5.968, 0.962, 18.819], [4.872, 1.192, 14.585], [0.17, 1.977, 16.297], [4.047, 10.258, 16.723]]}, "structure_after_r2SCAN": {"cell_angstrom": [10.5, 10.5, 30.0], "elements": "Si O O Si Si Si Si O O Si Si O Si O O O O O O Si O O Si O O O O Si O Si O Si O O O O O O Si O O O Si O Si O Si Si O Si O Si Si O O Si O O O O O O O Si O Si O O O O O O O O O O Hf O O O O O O Hf Hf O Hf Hf Hf Hf O Hf O O Hf Hf Hf O O O O O O Hf Hf O O O O O O O Hf O O Hf O O O O O Hf O Hf O O O O O O O Hf O Hf O Hf Hf O O O Hf O Hf Hf O Ta Ta O Ta O O Dy Dy O Ta O O O O O O Dy O O O O O Dy", "tags": "111001111100101010001101100110101000101010111000011100101001101101110101111211211211111112111211211121221121112122111221211122121221121121112211111111111111111111111111", "positions_angstrom": [[8.719, 10.263, 13.581], [4.229, 4.038, 10.718], [2.019, 8.87, 10.333], [3.596, 3.694, 6.406], [5.059, 10.08, 8.226], [7.808, 4.822, 11.716], [2.276, 7.464, 11.062], [9.417, 10.101, 12.13], [0.11, 7.605, 14.725], [1.309, 6.92, 13.84], [6.963, 6.134, 7.993], [6.933, 4.547, 8.284], [8.936, 10.047, 10.591], [4.485, 0.013, 5.016], [4.177, 4.3, 13.435], [4.47, 0.942, 7.53], [0.227, 2.964, 13.797], [0.477, 1.61, 7.673], [4.698, 9.013, 7.078], [1.615, 8.083, 6.865], [2.429, 2.683, 14.999], [10.187, 5.747, 9.143], [4.222, 6.594, 6.359], [0.477, 4.364, 11.366], [7.889, 3.717, 10.534], [10.227, 4.294, 7.015], [6.672, 10.283, 8.393], [6.033, 9.863, 10.989], [5.165, 10.581, 12.172], [5.058, 1.201, 6.013], [8.841, 4.421, 12.879], [3.952, 9.093, 5.614], [9.96, 0.19, 9.528], [4.401, 7.62, 5.078], [2.312, 8.982, 5.656], [0.42, 6.954, 6.793], [2.764, 7.038, 14.465], [8.428, 6.353, 7.291], [4.2, 3.006, 9.413], [5.656, 6.439, 7.101], [1.169, 7.349, 12.3], [4.059, 3.789, 7.954], [5.798, 1.208, 13.261], [3.236, 1.792, 9.792], [7.156, 3.228, 9.165], [4.502, 2.638, 5.562], [7.608, 0.792, 7.494], [0.862, 3.185, 7.49], [8.03, 2.126, 8.365], [7.621, 7.532, 10.542], [7.409, 0.191, 10.72], [0.918, 4.994, 9.922], [9.959, 5.845, 7.532], [2.048, 3.235, 6.39], [8.799, 8.518, 10.09], [10.395, 0.1, 7.927], [6.772, 7.039, 9.285], [1.39, 3.783, 8.917], [3.802, 5.15, 5.758], [4.813, 9.795, 9.826], [7.393, 0.832, 13.568], [8.996, 0.065, 7.065], [0.792, 5.309, 13.903], [5.019, 3.906, 12.129], [0.916, 9.347, 7.666], [10.462, 4.241, 12.898], [5.758, 2.484, 9.427], [6.526, 8.379, 11.402], [6.688, 1.162, 6.178], [2.034, 6.124, 10.142], [2.917, 7.122, 7.274], [8.275, 6.313, 11.324], [3.809, 10.684, 21.004], [1.121, 4.132, 20.405], [8.768, 8.142, 20.892], [6.57, 0.646, 24.85], [7.786, 2.122, 19.185], [7.854, 0.298, 20.116], [8.5, 6.422, 23.21], [7.733, 5.642, 18.184], [1.948, 0.517, 18.002], [9.764, 4.382, 22.469], [6.424, 3.243, 20.132], [7.104, 6.897, 19.594], [4.447, 3.438, 15.451], [1.34, 3.64, 17.886], [2.234, 10.09, 19.765], [4.792, 3.01, 18.784], [0.112, 2.793, 21.519], [5.098, 6.222, 23.72], [9.672, 2.531, 19.704], [5.386, 2.809, 22.007], [5.95, 8.467, 20.97], [3.411, 9.813, 23.678], [3.91, 7.409, 20.073], [10.187, 6.295, 21.837], [7.437, 8.0, 22.504], [3.884, 2.918, 20.586], [6.244, 5.042, 12.159], [5.646, 8.531, 13.988], [6.483, 5.223, 24.694], [3.018, 4.85, 16.161], [0.203, 7.923, 22.974], [5.33, 10.264, 23.66], [1.128, 4.035, 15.81], [7.097, 8.766, 18.678], [7.244, 3.088, 22.761], [4.082, 7.023, 21.971], [4.081, 9.402, 18.924], [2.226, 8.347, 20.788], [1.822, 2.885, 22.595], [7.612, 7.053, 16.029], [2.575, 0.957, 22.423], [5.896, 8.293, 23.83], [0.487, 5.836, 16.901], [1.338, 5.528, 18.839], [3.222, 5.427, 19.855], [6.216, 0.678, 22.043], [4.456, 4.509, 22.697], [9.641, 8.252, 17.407], [3.344, 6.954, 24.222], [2.743, 4.525, 21.611], [9.783, 0.539, 14.522], [4.201, 6.402, 17.023], [8.379, 9.679, 23.122], [9.723, 1.214, 22.565], [2.652, 7.039, 18.146], [8.735, 2.809, 24.8], [6.795, 6.19, 21.414], [1.671, 6.048, 22.188], [4.291, 1.7, 23.247], [8.932, 9.527, 18.831], [4.081, 2.194, 17.072], [8.013, 1.338, 23.681], [-0.12, 6.356, 19.841], [10.011, 9.693, 21.95], [8.137, 4.465, 23.895], [9.085, 0.778, 17.796], [1.463, 1.296, 20.621], [6.645, 10.44, 16.142], [2.294, 8.081, 22.978], [1.289, 10.012, 22.726], [5.764, 10.206, 20.084], [0.473, 1.849, 18.184], [8.224, 8.965, 14.355], [9.607, 6.905, 16.147], [6.578, 8.671, 15.535], [5.267, 4.478, 17.51], [1.236, 1.194, 14.464], [2.227, 10.466, 15.387], [5.3, 6.73, 18.753], [4.645, 6.686, 13.455], [2.888, 0.143, 11.081], [8.929, 4.994, 15.705], [7.161, 4.895, 16.476], [7.773, 3.134, 17.467], [1.755, 0.799, 12.762], [0.091, 9.807, 19.934], [5.545, 5.682, 15.456], [5.806, 2.511, 12.299], [3.749, 7.405, 11.685], [8.134, 1.683, 15.841], [4.873, 8.26, 16.451], [6.575, 3.322, 15.342], [5.82, 1.247, 18.697], [4.84, 1.432, 14.51], [0.103, 2.24, 16.237], [3.954, 10.501, 16.742]]}, "notes_on_the_results": {"known_limit": "Where our DFT code holds a lanthanide's 4f shell in the core, it uses pslibrary's PAW files with an added f projector. That projector was set by agreement with VASP, so a repeat in VASP isn't wholly independent. "}, "run_times": ["melt and quench of 2 cells with the learned potential PET-MAD, 64 runs (168 atoms): 2,017 to 6,355 s each on 4 vCPUs (AMD EPYC, Intel Xeon).", "r²SCAN relaxation in our DFT code, 128 runs (168 atoms): 111 to 1,017 s each on 16 vCPUs (AMD EPYC, Intel Xeon).", "HSE06 single point in our DFT code, 4 runs (168 atoms): 610 to 1,222 s each on 16 vCPUs (AMD EPYC, Intel Xeon)."]}